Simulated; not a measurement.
{"formula": "Y2RuAuAl4", "space_group": "Amm2", "property": "relaxed structure and formation energy", "method": {"name": "r²SCAN", "program": "our DFT code", "known_error": "On alloys and other crystals with few anions or none in our tests, it missed measured formation enthalpies by 0.05 eV per atom and volumes by 1.5% on average. Its competing phases and elements may have used any of our builds. Put on one zero, their energies agreed within 0.13 meV per atom in nine of ten, but about one magnetic run in fifty ended in another state."}, "notes": ["A learned potential took the relaxation's first steps, and DFT finished it. No distortion of lower symmetry was looked for, except any that an order of spins or orbitals brings, so the crystal may be unstable against one.", "The values with spin–orbit coupling rest on a further run, with no atom moved. All the others leave it out. In our tests on six compounds, our DFT code and VASP differed by 0.01 eV per atom on average in the coupling's effect on the formation energy.", "The hull is built from a list of measured and predicted phases of these elements, in the same method. Most of those were relaxed by a learned potential and then loosely by DFT, which in a few left the potential's cell as it was.", "In our tests the cohesive energies of 22 transition metals missed by 0.4 eV per atom on average, and a compound carries its elements' errors in proportion.", "The states at the Fermi level are averaged over about 0.1 eV.", "A label such as Y1 counts that element's sites, in the structure's order.", "The formation energy is relative to hcp Y (ferromagnetic in r²SCAN, unlike the real metal; the moments lower that metal by about 40 meV per Y atom), hcp Ru, fcc Au and fcc Al.", "Our list of phases has no other structure of this formula, so none was compared."], "values": {"formation_energy_eV_per_atom": -0.692, "energy_above_hull_meV_per_atom": 83, "cohesive_energy_eV_per_atom": 4.73, "band_gap_eV": 0.0, "states_at_fermi_level_per_eV_per_atom": 0.54, "unenhanced_sommerfeld_coefficient_mJ_per_K2_per_mol_of_atoms": 1.27, "density_g_per_cm3": 6.27, "volume_Å3_per_atom": 19.34, "magnetic_order": "none", "formation_energy_with_spin_orbit_eV_per_atom": -0.707, "band_gap_with_spin_orbit_eV": 0.0, "states_at_fermi_level_with_spin_orbit_per_eV_per_atom": 0.54, "dimensions_of_bonding": 3, "is_polar": true, "nearest_neighbours_Å": {"Ru–Al": 2.56, "Au–Al": 2.62, "Y–Ru": 2.87, "Y–Au": 2.94}, "neighbours": {"Y1": "3 Ru (1 at 2.87 and 2 at 3.12 Å), 10 Al (4 at 3.12, 2 at 3.23 and 4 at 3.35 Å) and 2 Y at 3.81 Å", "Y2": "3 Au (1 at 2.94 and 2 at 3.07 Å), 10 Al (4 at 3.17, 2 at 3.24 and 4 at 3.41 Å) and 2 Y at 3.81 Å", "Ru": "6 Al (2 at 2.56 and 4 at 2.58 Å) and 3 Y (1 at 2.87 and 2 at 3.12 Å)", "Au": "6 Al (2 at 2.62 and 4 at 2.63 Å) and 3 Y (1 at 2.94 and 2 at 3.07 Å)", "Al1": "2 Ru at 2.58 Å, 1 Au at 2.62 Å, 4 Al (1 at 2.68, 2 at 3.05 and 1 at 3.21 Å) and 5 Y (2 at 3.17, 1 at 3.23 and 2 at 3.35 Å)", "Al2": "1 Ru at 2.56 Å, 2 Au at 2.63 Å, 4 Al (1 at 2.85, 2 at 3.05 and 1 at 3.21 Å) and 5 Y (2 at 3.12, 1 at 3.24 and 2 at 3.41 Å)"}, "lowest_mixture_of_other_formulas": [{"formula": "Y3Ru4Al12", "space_group": "P6_3/mmc", "share_of_atoms": 0.475, "formation_energy_eV_per_atom": -0.72, "structure_is_by_analogy": true}, {"formula": "YAuAl", "space_group": "Pnma", "share_of_atoms": 0.375, "formation_energy_eV_per_atom": -0.885, "structure_is_from": "the Materials Project"}, {"formula": "Y2RuAl3", "space_group": "P6_3/mmc", "share_of_atoms": 0.15, "formation_energy_eV_per_atom": -0.673, "structure_is_by_analogy": true}], "energy_above_that_mixture_meV_per_atom": 83}, "structure": {"cell": {"a": 7.098, "b": 4.21, "c": 10.355}, "sites": [["Y", "2a", 0, 0, 0], ["Y", "2b", 0.5, 0, 0.1343], ["Ru", "2a", 0, 0, 0.2775], ["Au", "2b", 0.5, 0, 0.8505], ["Al", "4c", 0.1885, 0, 0.7156], ["Al", "4c", 0.299, 0, 0.4151]], "relaxed_in": "r²SCAN", "before_relaxation": {"source": "a calculated one from the Open Quantum Materials Database", "space_group": "Amm2", "cell": {"a": 7.077, "b": 4.26, "c": 10.344}, "sites": [["Y", "2a", 0, 0, 0], ["Y", "2b", 0.5, 0, 0.1408], ["Ru", "2a", 0, 0, 0.2799], ["Au", "2b", 0.5, 0, 0.8557], ["Al", "4c", 0.1892, 0, 0.7135], ["Al", "4c", 0.2984, 0, 0.4236]]}}, "notes_on_the_results": {"notes": ["No lower state came from starting with parallel spins."]}, "run_times": {"relaxation_and_ground_state": ["The learned potential PET-MAD, first guess at the structure, which DFT may not use (8 atoms): 15 s on 4 vCPUs (AMD EPYC).", "Our DFT code, r²SCAN single point, 5 runs (8 atoms): from 9 s (240 k-points, light settings) to 20 s (576 k-points) on 4 vCPUs (AMD EPYC), summing to 78 s.", "Our DFT code, r²SCAN relaxation (8 atoms, 240 k-points, 6 steps): 10 s on 16 vCPUs (AMD EPYC).", "Our DFT code, r²SCAN single point with band energies (8 atoms, 288 k-points, bands at 244 k-points): 10 s on 16 vCPUs (AMD EPYC).", "Our DFT code, r²SCAN single point with density of states (8 atoms, 108 k-points, 864-point k-mesh for the density of states): 14 s on 4 vCPUs (AMD EPYC).", "Our DFT code, r²SCAN+SOC single point with density of states (8 atoms, 108 k-points, 864-point k-mesh for the density of states): 22 s on 16 vCPUs (AMD EPYC).", "Together these used 18 vCPU-minutes."]}}